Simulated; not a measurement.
{"formula": "Co3Ga4", "space_group": "R-3m", "property": "magnetic ordering temperature, exchange couplings and magnons", "method": {"name": "r²SCAN linear response, with a classical Monte Carlo", "program": "The DFT code and UppASD 6.0.2"}, "notes": ["The spins are turned slightly, with all the electrons free to relax, and the energy is mapped on E = −Σ J e·e over pairs of unit vectors, so a positive J favours parallel spins.", "The model leaves out anisotropy, which can hold a collinear order against a small gain.", "The Curie–Weiss temperature is much rougher than an ordering temperature, and can have the wrong sign where couplings compete.", "A coupling's neighbours are the number of such pairs that an atom of its first site has, on average.", "An element's sites are numbered as they come in the structure.", "The remaining notes are on the crystal's structure and ground state.", "r²SCAN puts the magnetic metals Cr, Fe and Co too low in energy beside many of their compounds, so one that has been made can seem unstable, most of all where that element is among its competing phases."], "caution": "Some of these results are doubtful; see the notes after them.", "values": {"neel_temperature_K": null, "mean_field_temperature_K": null, "curie_weiss_temperature_K": -41, "model_keeps_the_order": false, "magnon_bandwidth_meV": null, "mean_spins_with_what_they_induce_μB": {"Co1": 0.44, "Co2": 0.67}, "chief_couplings": [{"pair": "Co1–Co2", "distance_Å": 2.77, "neighbours": 2, "spins": "parallel", "J_meV": 3.59}, {"pair": "Co1–Co2", "distance_Å": 2.77, "neighbours": 4, "spins": "opposed", "J_meV": 2.6}, {"pair": "Co1–Co2", "distance_Å": 4.88, "neighbours": 6, "spins": "parallel", "J_meV": 1.83}, {"pair": "Co2–Co2", "distance_Å": 3.83, "neighbours": 3, "spins": "67% opposed", "J_meV": -6.12}, {"pair": "Co2–Co2", "distance_Å": 4.02, "neighbours": 2, "spins": "parallel", "J_meV": -6.36}, {"pair": "Co2–Co2", "distance_Å": 4.02, "neighbours": 4, "spins": "opposed", "J_meV": -4.13}, {"pair": "Co2–Co2", "distance_Å": 4.11, "neighbours": 3, "spins": "67% opposed", "J_meV": -3.87}, {"pair": "Co2–Co2", "distance_Å": 5.55, "neighbours": 3, "spins": "parallel", "J_meV": 4.23}, {"pair": "Co2–Co2", "distance_Å": 5.75, "neighbours": 3, "spins": "parallel", "J_meV": 3.67}, {"pair": "Co1–Co1", "distance_Å": 4.02, "neighbours": 4, "spins": "opposed", "J_meV": -1.95}, {"pair": "Co1–Co1", "distance_Å": 4.02, "neighbours": 2, "spins": "parallel", "J_meV": -1.21}]}, "structure": {"cell": {"a": 4.016, "c": 19.319}, "sites": [["Co", "3a", 0, 0, 0], ["Co", "6c", 0, 0, 0.2544], ["Ga", "6c", 0, 0, 0.1292], ["Ga", "6c", 0, 0, 0.3811]], "relaxed_in": "r²SCAN", "starting_structure": "a calculated one from the Alexandria database"}, "ground_state": {"method": "r²SCAN", "program": "dft", "energy_above_hull_meV_per_atom": 34, "magnetic_order": "antiferromagnetic"}, "notes_on_the_results": {"notes": ["The state that began with all its spins parallel has moments of quite other sizes, and lies 5.7 meV per spin above this order in r²SCAN, which is far less than in the model. So its spins don't follow the model, and none of these values can be relied on.", "In this calculation it is a metal.", "All of one atom's couplings add up to: Co1 +12.1, Co2 +43.6 meV. In such a sum each counts as positive where it favours this order. The model fades them out between 12 and 24 Å, and each sum is of the faded ones, though the chief couplings are given whole. Couplings that aren't listed change these sums markedly. Pairs that the crystal's symmetry relates have different couplings in this order, which no Heisenberg model on a rigid lattice would give. The couplings are therefore averaged, and then add up to: Co1 +7.39, Co2 +49.3 meV. In the model, parallel spins lie 19 meV per spin above this order, with the structure held.", "Cooled in UppASD, the model ends in a spiral or canted state, 0.47 meV per spin below this order. That gain is 2.6% of the cooled state's energy. In that state the Co1–Co2 pairs at 2.77 Å that are opposed in this order have a mean cosine of −0.58, and the Co1–Co2 pairs at 4.88 Å that are parallel in this order have a mean cosine of +0.61. That is for the averaged couplings. With those that were calculated, a small turn lowers this order's energy markedly, so a canted state or another order may lie lower.", "In a classical Monte Carlo (UppASD) the cooled state orders at 115 K, against 173 K in mean field. Since that state isn't the collinear order that was calculated, neither of its temperatures is given as a value. Couplings from small turns may not hold so far from the calculated order, so they suggest only that turning some spins would lower it. Moments this small change their size as they turn, which the model leaves out, so the temperatures may be wrong by a factor of two or more.", "The response is on a k-mesh of 504 points, with a smearing of 0.1 eV.", "A metal's distant couplings converge slowly. In our test on 142 metals of up to 16 atoms, by the force theorem, a k-mesh 1.5 times as fine, with the couplings faded out by 36 Å, changed the mean-field temperature by a median 1%. It changed those stiffnesses and magnon speeds that we would give as values by a median 3%, and one in ten by over 14%, and it reversed the order's stability against small turns in 9 of the metals.", "The remaining notes are on the crystal's structure and ground state.", "DFT often gives a metal weak moments that the real one lacks, so this one's may not be real.", "In its magnetic order, a distortion shifts atoms by up to 0.01 Å, which is averaged out in the structure that is given."]}, "run_times": {"this_property": ["r²SCAN single point (14 atoms, 80 k-points, spin-polarised, light settings): 14 s on 4 vCPUs (AMD EPYC).", "r²SCAN single point with exchange couplings (14 atoms, 504 k-points, spin-polarised): 33 min on 16 vCPUs (Intel Xeon).", "UppASD, classical Heisenberg Monte Carlo temperature scan with the model's ground state (6 spins and 5,742 couplings per cell, supercells of some thousands of spins): 14 min on 4 vCPUs (AMD EPYC).", "Together these used 9.9 vCPU-hours."]}}